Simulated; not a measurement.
{"formula": "Bi", "space_group": "R-3m", "property": "dilute substitutional solute", "of": {"solute": "Ba"}, "method": {"name": "r²SCAN+rVV10 supercell, relaxed in a fixed cell and corrected for its strain", "program": "dft", "known_error": "In pure non-magnetic metals, plain r²SCAN missed 22 measured heats of solution by 0.13 eV on average and up to 0.5, 32 changes of volume by 0.6 Å³ and up to 3.8, with transition metals' the worst, and 18 bindings with a vacancy by 0.07 eV and up to 0.2, and all three heats at saturation were 0.3 to 0.7 eV too high."}, "notes": ["One atom of Ba took the place of one of Bi in a supercell of 50 atoms that repeats every 12.0 Å, and the atoms were relaxed in the fixed cell.", "No site between the atoms was calculated. Each relaxation kept its starting symmetry, so a lower form with less would have been missed. Zero-point motion and the entropy of vibrations are left out.", "The values leave out spin–orbit coupling."], "values": {"replaces": "Bi", "heat_of_solution_from_its_element_eV": -1.13, "heat_of_solution_at_saturation_eV": 1.32, "change_of_volume_Å3_per_solute_atom": 4.9}, "structure": {"cell": {"a": 4.52, "c": 12.042}, "sites": [["Bi", "6c", 0, 0, 0.2336]], "relaxed_in": "r²SCAN+rVV10", "starting_structure": "a measured one from the Crystallography Open Database"}, "ground_state": {"method": "r²SCAN+rVV10", "program": "dft", "energy_above_hull_meV_per_atom": 0, "magnetic_order": "none"}, "notes_on_the_results": {"notes": ["Its heat of solution is −1.13 eV, counted from bcc Ba (space group Im-3m), so dissolving it gives off heat. At saturation the heat is 1.32 eV, with a chemical potential, counted from the element at 0 K, of −2.45 eV for Ba, in equilibrium with solid BaBi₂ (structure by analogy). That heat depends on how stable solid BaBi₂ really is, for which only a predicted structure was used. The higher that is, the less dissolves.", "Relaxing moves the nearest atoms: 6 Bi by 0.12 to 0.23 Å outwards. By the cell's stress and the host's bulk modulus, each atom of Ba would swell the crystal by 4.9 Å³, or 14% of a mean atom's volume. No moment was put on the solute."]}, "run_times": {"this_property": ["Choice of a supercell: 4 s on 16 vCPUs (AMD EPYC).", "r²SCAN+rVV10 single point, 3 runs (2 atoms, 3,125 k-points): 7 to 12 s each on 4 vCPUs (AMD EPYC), summing to 29 s.", "r²SCAN+rVV10 single point (50 atoms, 5×5×5 k-mesh): 2.3 min on 16 vCPUs (AMD EPYC).", "r²SCAN+rVV10 relaxation in a fixed cell, 2 runs (50 atoms, 3×3×3 k-mesh, 6 steps): 87 s to 2.3 min each on 16 vCPUs (AMD EPYC).", "Together these used 99 vCPU-minutes.", "Its runs, timed or not, include those on the perfect crystal, but not any shared ones behind its elements' energies and its competing phases."]}}